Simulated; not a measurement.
{"formula": "RbMnMo2O8", "space_group": "C2/m", "property": "effective masses", "method": {"name": "r²SCAN+U without spin–orbit coupling or phonons, as the bare bands' conductivity masses, averaged over each edge's carriers at 300 K", "program": "The DFT code and BoltzTraP2 26.3.1"}, "notes": ["A carrier's mass is the harmonic mean over directions.", "The distance to the next band is the least at one k-point, among the states within 0.1 eV of the edge.", "The masses are averaged over magnetic domains.", "The moments are held in their order, which a real crystal may have lost at 300 K. Another order, even of nearly the same energy, can halve or double a heavy mass.", "Values are capped at 50 mₑ. A heavier mass is only rough, and the interpolation's noise can make it far too light.", "These masses can depend strongly on the U, and with the same U two codes differed by a quarter in one of our tests. Real carriers in such a crystal may hop as small polarons, which are left out.", "The remaining notes are on the crystal's structure and ground state.", "In our tests on oxides, the gap in r²SCAN with a U missed measured ones by 0.5 eV on average, and was about as often too wide as too narrow.", "r²SCAN+U can choose the wrong magnetic order, or give one to a crystal that really has none.", "With a U, an order of the d orbitals can distort a crystal far more than it really does."], "caution": "Some of these results are doubtful; see the notes after them.", "structure": {"cell": {"a": 10.051, "b": 5.633, "c": 7.466, "beta": 93.1}, "sites": [["Rb", "2a", 0, 0, 0], ["Mn", "2c", 0, 0, 0.5], ["Mo", "4i", 0.3401, 0, 0.2679], ["O", "4i", 0.1787, 0, 0.3441], ["O", "4i", 0.33, 0, 0.0369], ["O", "8j", 0.0709, 0.2372, 0.6603]], "relaxed_in": "r²SCAN+U (U = 1.7 eV on Mn and 2.7 eV on Mo)", "starting_structure": "a calculated one from the Alexandria database"}, "values": {"electron_mass_mₑ": 26, "electron_masses_by_direction_mₑ": {"along b": 13, "along a": 27, "normal to the ab plane": "over 50"}, "electron_density_of_states_mass_mₑ": 18, "effective_density_of_conduction_states_at_300_K_per_cm3": 2e+21, "distance_to_the_next_conduction_band_of_its_spin_eV": 1.35, "hole_mass_mₑ": 10, "hole_masses_by_direction_mₑ": {"along a": 4.5, "along b": 13, "normal to the ab plane": "over 50"}, "hole_density_of_states_mass_mₑ": 12, "effective_density_of_valence_states_at_300_K_per_cm3": 1e+21, "distance_to_the_next_valence_band_of_its_spin_eV": 0.71}, "ground_state": {"method": "r²SCAN+U", "program": "dft", "energy_above_hull_meV_per_atom": 8, "magnetic_order": "antiferromagnetic"}, "notes_on_the_results": {"notes": ["Electrons: 12.6 mₑ along b, 26.9 along a and 1100 normal to the ab plane, with a harmonic mean of 25.5. Their density-of-states mass, with all bands and valleys, is 18.4 mₑ. At the edge's own wavevector, the next band of its spin lies 1.47 eV higher. Among the states within 0.1 eV of the edge, that vertical distance falls to about 1.35 eV.", "Holes: 4.54 mₑ along a, 12.9 along b and 1000 normal to the ab plane, with a harmonic mean of 10.1. Their density-of-states mass, with all bands and valleys, is 11.8 mₑ. At the edge's own wavevector, the next band of its spin lies 0.85 eV lower. Among the states within 0.1 eV of the edge, that vertical distance falls to about 0.71 eV.", "The gap of these bands, 1.92 eV, is well under HSE06's, 3.36, but HSE06 can overstate the gaps of such compounds, so either may be the nearer.", "The magnetic cell is twice as large as the crystal's primitive cell. That folds the bands, so the next band can be the same one, brought from another wavevector.", "The remaining notes are on the crystal's structure and ground state.", "The crystal's relaxation began in space group P-3m1 with 12 atoms in the primitive cell, and didn't keep that symmetry."], "on_the_method": {"known_error": "We have no test on magnets or on bands as narrow as its electrons' and holes', whose masses depend strongly on the functional and the U, and whose real carriers often hop as small polarons."}}, "run_times": {"this_property": ["r²SCAN+U single point with band energies, 5 runs (24 atoms, 120 k-points, spin-polarised): from 29 s (bands at 2 k-points) to 2.9 min (bands at 320 k-points) on 16 vCPUs, summing to 9.3 min.", "BoltzTraP2, band interpolation and Boltzmann transport (24 atoms, 4 bands, 340 irreducible k-points): 3 s on 4 vCPUs (AMD EPYC).", "Together these used 2.5 vCPU-hours."]}}